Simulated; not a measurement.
{"formula": "RuZnGe4", "space_group": "I4/mcm", "property": "relaxed structure and formation energy", "method": {"name": "r²SCAN", "program": "dft", "known_error": "On alloys and other crystals with few anions or none in our tests, it missed measured formation enthalpies by 0.05 eV per atom and volumes by 1.5% on average. Its competing phases and elements may have used any of our builds. Put on one zero, their energies agreed within 0.13 meV per atom in nine of ten, but about one magnetic run in fifty ended in another state."}, "notes": ["A learned potential took the relaxation's first steps, and DFT finished it. No distortion of lower symmetry was looked for, except any that an order of spins or orbitals brings, so the crystal may be unstable against one.", "The hull is built from a list of measured and predicted phases of these elements, in the same method. Most of those were relaxed by a learned potential and then loosely by DFT, which in a few left the potential's cell as it was.", "In our tests the cohesive energies of 22 transition metals missed by 0.4 eV per atom on average, and a compound carries its elements' errors in proportion.", "The states at the Fermi level are averaged over about 0.1 eV.", "The formation energy is relative to hcp Ru, hcp Zn and diamond Ge.", "Our list of phases has no other structure of this formula, so none was compared."], "values": {"formation_energy_eV_per_atom": -0.053, "energy_above_hull_meV_per_atom": 92, "cohesive_energy_eV_per_atom": 3.93, "band_gap_eV": 0.0, "states_at_fermi_level_per_eV_per_atom": 0.11, "unenhanced_sommerfeld_coefficient_mJ_per_K2_per_mol_of_atoms": 0.27, "density_g_per_cm3": 7.79, "volume_Å3_per_atom": 16.24, "magnetic_order": "none", "dimensions_of_bonding": 3, "is_polar": false, "nearest_neighbours_Å": {"Ru–Zn": 2.53, "Ge–Ge": 2.57}, "neighbours": {"Ru": "2 Zn at 2.53 Å and 8 Ge at 2.63 Å", "Zn": "2 Ru at 2.53 Å and 8 Ge at 2.75 Å", "Ge": "5 Ge (1 at 2.57, 1 at 2.78 and 3 at 2.92 Å), 2 Ru at 2.63 Å and 2 Zn at 2.75 Å"}, "lowest_mixture_of_other_formulas": [{"formula": "Ge", "share_of_atoms": 0.458}, {"formula": "Ru2Ge3", "space_group": "Pbcn", "share_of_atoms": 0.347, "formation_energy_eV_per_atom": -0.326, "structure_is_from": "the Materials Project"}, {"formula": "RuZn6", "space_group": "Fm-3m", "share_of_atoms": 0.194, "formation_energy_eV_per_atom": -0.162, "structure_is_from": "OQMD"}], "energy_above_that_mixture_meV_per_atom": 92}, "structure": {"cell": {"a": 6.2, "c": 10.139}, "sites": [["Ru", "4a", 0, 0, 0.25], ["Zn", "4c", 0, 0, 0], ["Ge", "16l", 0.1465, 0.6465, 0.1373]], "relaxed_in": "r²SCAN", "before_relaxation": {"source": "a calculated one from the Alexandria database", "space_group": "I4/mcm", "cell": {"a": 6.273, "c": 10.229}, "sites": [["Ru", "4a", 0, 0, 0.25], ["Zn", "4c", 0, 0, 0], ["Ge", "16l", 0.1474, 0.6474, 0.138]]}}, "notes_on_the_results": {"notes": ["No lower state came from starting with parallel spins.", "Its electrons could fill whole bands, but these overlap the next by at least 0.74 eV."]}, "run_times": {"relaxation_and_ground_state": ["The learned potential PET-MAD, first guess at the structure, which DFT may not use (12 atoms): 13 s on 4 vCPUs (AMD EPYC).", "r²SCAN single point, 5 runs (12 atoms): from 12 s (200 k-points, light settings) to 19 s (200 k-points, spin-polarised, light settings) on 4 vCPUs (Intel Xeon), summing to 84 s.", "r²SCAN relaxation, 2 runs (12 atoms, 5 steps): 6 s (200 k-points) and 9 s (432 k-points) on 16 vCPUs.", "r²SCAN single point with band energies (12 atoms, 245 k-points, bands at 105 k-points): 20 s on 16 vCPUs (Intel Xeon).", "Together these used 16 vCPU-minutes."]}}